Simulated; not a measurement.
{"series": "Guests making the same hops into vacancies of amorphous Ru₅₀Ti₅₀, in which only the guest changes", "guest": "V", "host": "amorphous Ru₅₀Ti₅₀", "what": "One V atom on a site of Ru or Ti, hopping into a vacancy of that site's element beside it. A real glass needn't diffuse by vacancies, which can close up, above all when it's warm.", "method": "Plane-wave PAW DFT in our DFT code, in neutral cells at the host's own lattice, with a Gaussian smearing of 0.1 eV and no vibrational terms. r²SCAN relaxed the atoms to about 0.025 eV/Å, and ran climbing-image elastic bands to 0.06, at the one k-point (¼, ¼, ¼) and without the program's default test that a top has only one unstable direction. Its energies are single points with a search for lower electronic states, on a shifted 2×2×2 mesh, with a smooth cutoff centred on 510 eV, and are extrapolated to no smearing. PBEsol and RPBE have the same structures, scaled to the host's volume in that functional, with no relaxation or search of their own, so a very low barrier can come out negative. They start from r²SCAN's state, or for a foreign guest from V to Ni afresh, with a moment on it.", "search": "The learned potential PET-MAD-S 1.6 tried 24 random vacancies, each with up to three of its nearest like atoms. 20 stayed open at both ends of a hop with a barrier, and each took its easiest such hop. r²SCAN ran 12 of them for the host's own atom, and these are among those that it confirmed. So they aren't a fair sample of all its sites, and probably favour that atom over a guest. A guest starts from that atom's band. The potential also relaxed three bowed paths for it, and r²SCAN ran the lowest that went another way, if that was about as low. Other neighbours' hops, and the vacancy's way back round the guest, weren't tried.", "definitions": "The substitution energy is that of exchanging a host atom for the guest, with both elements as reservoirs. It and the binding count from any lower state to which the host relaxed once its atom was put back (host_settled_by_eV). A vacancy's formation energy is against its own element too. The binding is positive where the guest makes the vacancy cheaper to form. The barrier is the path's top over its start. The activation over the host's own atom is the guest's barrier, less that atom's on the same hop and less the binding. An element's reference is its crystal, relaxed in each functional: body-centred cubic V; hexagonal close-packed Ru; hexagonal close-packed Ti. A rate is (kT/h) exp(−barrier/kT), with that prefactor assumed, for a guest that is already at the start. It ignores the hop back, and so is no rate of diffusion. Neighbours lie within 0.45 Å of the sum of the two covalent radii. Charges and volumes are Bader's, and are null where the program warned of unstable basins at or beside the guest, and for Be, whose charges proved erratic. Moments are Hirshfeld's, and in a host that is otherwise no magnet a small one on the cell alone may be an artefact. atoms_near lists those within 3.6 Å of the guest, by their x, y and z from it in Å. band is at the one k-point, and gives each image's distance of the guest from its start in Å, and its energy in eV. Of the other bands, an unfinished one was usually stopped as too high, so its top is no saddle, and one to no well ends under 0.05 eV below its top. band's_warnings are the program's own codes. estimated_change_at_a_relaxed_volume_eV comes from the pressures and the bulk modulus, and isn't included in any value.", "lab_check": "This missed its check. In 14 cases in glasses of metals alone, changes between guests in the main method's mean activation over the host's own atom were set against those in measured activation energies of diffusion (Hahn et al., 1987; Dörner and Mehrer, 1991; Sharma et al., 1994; Faupel et al., 2003). They were off by a mean of 0.28 eV, or 99% of their measured size, and 3 of the 6 over 0.3 eV had the right sign. No barrier, binding, substitution energy or vacancy's energy was checked by itself.", "known_errors": "Sites differ, and one guest's barriers in one host scatter by a median 60% of their mean. A missed path leaves a barrier too high. Twice as many bowed paths from another seed moved 48 barriers by a mean of 0.000 eV (0.0% of their mean size). Going from the one k-point to the mesh moved 1309 barriers of voids and vacancies by a mean of 0.05 eV (5% of their mean size), and a 3×3×3 mesh then moved 16 voids' barriers by a mean of 0.02 eV (1% of their mean size). VASP's r²SCAN, on the same structures, differed from 23 barriers by a mean of 0.005 eV (0.5% of their mean size). The test of a top's order left 13 voids' barriers unchanged, 12 of them in metallic glasses. Three more, in trial cells of nitrides, gave no comparison, as the repeat found a lower start. No larger cell was tried.", "the_host": {"cells": "3 periodic cells with no surface, chosen from four or five for a low energy and no strong Bragg peak, though so small a cell can be partly ordered or demixed. Learned potentials quenched them from the melt (NEP89, under 1 GPa, at about 100 K/ps; PET-MAD-S 1.6 at about 100 and 2000 K/ps). The learned PET-MAD-S 1.6 annealed each briefly and kept whichever of 510 or more local disturbances, swaps of unlike atoms among them, lowered it, and r²SCAN relaxed it to about zero stress. Such a glass can still settle further, and a deposited film can be more porous, less pure or crystalline.", "atoms_in_a_cell": {"Ru": 50, "Ti": 50}, "in_r²SCAN_without_spin": {"density_g_cm3": 8.17, "one_cell's_rough_bulk_modulus_GPa": 200, "states_at_the_Fermi_level_per_eV_and_atom": 0.7, "mean_Bader_charges_e": {"Ru": -1.29, "Ti": 1.29}}}, "over_the_hops": {"on_Ru_sites": {"substitution_energy_eV": {"count": 3, "mean": {"r²SCAN": 0.56, "PBEsol": 0.52, "RPBE": 0.52}, "r²SCAN's_range": [-0.07, 0.91], "r²SCAN's_standard_error": 0.32, "methods'_agreement_beyond_0.05_eV": {"on_each_member's_sign": {"agree": 3, "disagree": 0}, "on_each_pair's_order": {"agree": 2, "disagree": 0, "too_close_to_tell": 1}}}, "binding_to_the_vacancy_eV": {"count": 3, "mean": {"r²SCAN": -0.23, "PBEsol": -0.34, "RPBE": -0.31}, "r²SCAN's_range": [-0.5, -0.08], "r²SCAN's_standard_error": 0.13, "methods'_agreement_beyond_0.05_eV": {"on_each_member's_sign": {"agree": 3, "disagree": 0}, "on_each_pair's_order": {"agree": 2, "disagree": 0, "too_close_to_tell": 1}}}, "barrier_eV": {"count": 3, "mean": {"r²SCAN": 0.51, "PBEsol": 0.43, "RPBE": 0.43}, "r²SCAN's_range": [0.11, 0.76], "r²SCAN's_standard_error": 0.2, "methods'_agreement_beyond_0.05_eV": {"on_each_member's_sign": {"agree": 2, "disagree": 0, "too_close_to_tell": 1}, "on_each_pair's_order": {"agree": 3, "disagree": 0}}}, "activation_over_the_host's_own_atom_eV": {"count": 3, "mean": {"r²SCAN": 0.02, "PBEsol": 0.08, "RPBE": 0.07}, "r²SCAN's_range": [-0.47, 0.52], "r²SCAN's_standard_error": 0.29, "methods'_agreement_beyond_0.05_eV": {"on_each_member's_sign": {"agree": 2, "disagree": 0, "too_close_to_tell": 1}, "on_each_pair's_order": {"agree": 3, "disagree": 0}}}}, "on_Ti_sites": {"substitution_energy_eV": {"count": 1, "mean": {"r²SCAN": 0.53, "PBEsol": 0.5, "RPBE": 0.46}, "methods'_agreement_beyond_0.05_eV": {"on_each_member's_sign": {"agree": 1, "disagree": 0}}}, "binding_to_the_vacancy_eV": null, "barrier_eV": null, "activation_over_the_host's_own_atom_eV": null}}, "hops": [{"hop": 1, "cell": 1, "between_sites_of": "Ru", "barrier_eV": {"r²SCAN": 0.11, "PBEsol": 0.02, "RPBE": 0.05}, "end_over_start_eV": {"r²SCAN": -0.01, "PBEsol": -0.03, "RPBE": 0.0}, "substitution_energy_eV": {"r²SCAN": 0.86, "PBEsol": 0.8, "RPBE": 0.8}, "binding_to_the_vacancy_eV": {"r²SCAN": -0.12, "PBEsol": -0.23, "RPBE": -0.19}, "activation_over_the_host's_own_atom_eV": {"r²SCAN": -0.47, "PBEsol": -0.48, "RPBE": -0.44}, "barrier_of_the_host's_own_atom_eV": {"r²SCAN": 0.7, "RPBE": 0.68}, "vacancy's_formation_energy_with_no_guest_eV": {"r²SCAN": 1.43, "PBEsol": 1.34, "RPBE": 1.22}, "log10_of_the_hop's_rate_per_s": {"100 °C": {"r²SCAN": 11.4, "PBEsol": 12.6, "RPBE": 12.3, "spread": 1.2}, "400 °C": {"r²SCAN": 12.3, "PBEsol": 13.0, "RPBE": 12.8, "spread": 0.7}}, "in_r²SCAN": {"with_no_vacancy": {"distance_from_the_site_Å": 0.3, "neighbours": {"Ru": {"count": 5, "shortest_Å": 2.4, "mean_Å": 2.92}, "Ti": {"count": 8, "shortest_Å": 2.6, "mean_Å": 2.84}}, "charge_e": 0.02, "volume_Å³": 15.2, "moment_μB": 1.1, "cell's_moment_μB": 1.0, "moment's_size_in_each_method_μB": {"r²SCAN": 1.1, "PBEsol": 0.0, "RPBE": 0.0}}, "at_the_start": {"neighbours": {"Ru": {"count": 2, "shortest_Å": 2.38, "mean_Å": 2.45}, "Ti": {"count": 9, "shortest_Å": 2.72, "mean_Å": 2.95}}, "charge_e": -0.17, "volume_Å³": 17.8, "moment_μB": 1.5, "cell's_moment_μB": 1.9, "moment's_size_in_each_method_μB": {"r²SCAN": 1.5, "PBEsol": 0.0, "RPBE": 0.9}, "atoms_near": "Ru 1.39 -1.82 -0.63; Ru 2.36 0.79 0.40; Ti -2.48 -0.78 -0.82; Ti -1.93 -0.22 1.97; Ti 0.28 1.82 2.06; Ti 1.96 0.34 -2.14; Ti -0.32 -1.51 -2.49; Ti -0.75 -2.93 0.34; Ti 0.45 3.00 -0.44; Ti -0.98 1.43 -2.54; Ti -2.50 2.05 0.45"}, "at_the_top": {"neighbours": {"Ru": {"count": 4, "shortest_Å": 2.32, "mean_Å": 2.71}, "Ti": {"count": 9, "shortest_Å": 2.68, "mean_Å": 3.13}}, "charge_e": 0.24, "volume_Å³": 16.0, "moment_μB": 0.9, "cell's_moment_μB": 0.7, "moment's_size_in_each_method_μB": {"r²SCAN": 0.9, "PBEsol": 0.0, "RPBE": 0.0}, "atoms_near": "Ru 1.20 -1.52 -1.29; Ru 2.11 1.17 -0.24; Ti 0.01 2.23 1.49; Ti -2.29 0.31 1.41; Ti -0.97 -2.68 -0.37; Ti -2.61 -0.36 -1.39; Ru 0.75 -2.30 1.81; Ru 1.92 0.26 2.39; Ti 2.83 -1.25 0.76; Ti 1.72 0.70 -2.74; Ti -0.54 -1.17 -3.14; Ti -0.28 -0.59 3.43; Ti 0.25 3.35 -1.04; Ru -2.10 -1.97 2.15"}, "moving_most_across_the_top": "the guest", "at_the_end": {"neighbours": {"Ru": {"count": 5, "shortest_Å": 2.41, "mean_Å": 2.74}, "Ti": {"count": 6, "shortest_Å": 2.59, "mean_Å": 2.84}}, "charge_e": 0.29, "volume_Å³": 14.9, "moment_μB": 1.3, "cell's_moment_μB": 1.1, "moment's_size_in_each_method_μB": {"r²SCAN": 1.3, "PBEsol": 0.0, "RPBE": 0.7}}, "jump_Å": 1.31, "neighbours_left_behind": 5, "other_atoms_that_moved_over_1_Å": [], "band": [[0.0, 0.0], [0.2, 0.05], [0.5, 0.09], [0.8, 0.11], [0.9, 0.1], [1.2, 0.01], [1.3, 0.0]], "moved_with_spin": true, "rise_in_the_cell's_pressure_from_start_to_top_GPa": 0.08, "estimated_change_at_a_relaxed_volume_eV": {"barrier": 0.0}}}, {"hop": 2, "cell": 1, "between_sites_of": "Ru", "barrier_eV": {"r²SCAN": 0.76, "PBEsol": 0.72, "RPBE": 0.71}, "end_over_start_eV": {"r²SCAN": 0.31, "PBEsol": 0.34, "RPBE": 0.31}, "substitution_energy_eV": {"r²SCAN": 0.91, "PBEsol": 0.87, "RPBE": 0.88}, "binding_to_the_vacancy_eV": {"r²SCAN": -0.5, "PBEsol": -0.64, "RPBE": -0.56}, "activation_over_the_host's_own_atom_eV": {"r²SCAN": 0.52, "PBEsol": 0.67, "RPBE": 0.6}, "barrier_of_the_host's_own_atom_eV": {"r²SCAN": 0.74, "PBEsol": 0.69, "RPBE": 0.67}, "vacancy's_formation_energy_with_no_guest_eV": {"r²SCAN": 1.45, "PBEsol": 1.38, "RPBE": 1.3}, "log10_of_the_hop's_rate_per_s": {"100 °C": {"r²SCAN": 2.6, "PBEsol": 3.2, "RPBE": 3.3, "spread": 0.7}, "400 °C": {"r²SCAN": 7.4, "PBEsol": 7.8, "RPBE": 7.8, "spread": 0.4}}, "in_r²SCAN": {"with_no_vacancy": {"distance_from_the_site_Å": 0.1, "neighbours": {"Ru": {"count": 5, "shortest_Å": 2.52, "mean_Å": 2.88}, "Ti": {"count": 7, "shortest_Å": 2.63, "mean_Å": 2.72}}, "charge_e": 0.06, "volume_Å³": 14.8, "moment_μB": 1.3, "cell's_moment_μB": 1.4, "moment's_size_in_each_method_μB": {"r²SCAN": 1.3, "PBEsol": 0.0, "RPBE": 0.2}}, "at_the_start": {"neighbours": {"Ru": {"count": 4, "shortest_Å": 2.66, "mean_Å": 3.06}, "Ti": {"count": 8, "shortest_Å": 2.64, "mean_Å": 2.81}}, "charge_e": -0.36, "volume_Å³": 18.4, "moment_μB": 2.0, "cell's_moment_μB": 2.4, "moment's_size_in_each_method_μB": {"r²SCAN": 2.0, "PBEsol": 0.9, "RPBE": 1.5}}, "at_the_top": {"neighbours": {"Ru": {"count": 1, "shortest_Å": 2.77, "mean_Å": 2.77}, "Ti": {"count": 8, "shortest_Å": 2.51, "mean_Å": 2.82}}, "charge_e": -0.51, "volume_Å³": 19.8, "moment_μB": 2.1, "cell's_moment_μB": 2.7, "moment's_size_in_each_method_μB": {"r²SCAN": 2.1, "PBEsol": 0.9, "RPBE": 1.6}}, "moving_most_across_the_top": "the guest", "at_the_end": {"neighbours": {"Ru": {"count": 3, "shortest_Å": 2.78, "mean_Å": 2.95}, "Ti": {"count": 8, "shortest_Å": 2.51, "mean_Å": 2.79}}, "charge_e": -0.34, "volume_Å³": 18.2, "moment_μB": 1.9, "cell's_moment_μB": 2.1, "moment's_size_in_each_method_μB": {"r²SCAN": 1.9, "PBEsol": 1.0, "RPBE": 1.5}}, "jump_Å": 2.17, "neighbours_left_behind": 6, "other_atoms_that_moved_over_1_Å": [], "band": [[0.0, 0.0], [0.3, 0.19], [0.8, 0.56], [1.3, 0.66], [1.5, 0.62], [2.0, 0.37], [2.2, 0.31]], "moved_with_spin": true, "rise_in_the_cell's_pressure_from_start_to_top_GPa": 0.04, "estimated_change_at_a_relaxed_volume_eV": {"barrier": 0.0}}}, {"hop": 3, "cell": 2, "between_sites_of": "Ru", "barrier_eV": {"r²SCAN": 0.66, "RPBE": 0.53}, "end_over_start_eV": {"r²SCAN": -0.02, "PBEsol": -0.01, "RPBE": -0.01}, "substitution_energy_eV": {"r²SCAN": -0.07, "PBEsol": -0.12, "RPBE": -0.12}, "binding_to_the_vacancy_eV": {"r²SCAN": -0.08, "PBEsol": -0.15, "RPBE": -0.17}, "activation_over_the_host's_own_atom_eV": {"r²SCAN": 0.01, "PBEsol": 0.04, "RPBE": 0.04}, "vacancy's_formation_energy_with_no_guest_eV": {"PBEsol": 1.84, "RPBE": 1.68}, "log10_of_the_hop's_rate_per_s": {"100 °C": {"r²SCAN": 4.0, "PBEsol": 5.6, "RPBE": 5.8, "spread": 1.8}, "400 °C": {"r²SCAN": 8.2, "PBEsol": 9.1, "RPBE": 9.2, "spread": 1.0}}, "in_r²SCAN": {"with_no_vacancy": {"distance_from_the_site_Å": 0.4, "neighbours": {"Ru": {"count": 8, "shortest_Å": 2.38, "mean_Å": 2.69}, "Ti": {"count": 5, "shortest_Å": 2.71, "mean_Å": 2.9}}, "charge_e": 0.86, "volume_Å³": 10.7, "moment_μB": 0.0}, "at_the_start": {"neighbours": {"Ru": {"count": 7, "shortest_Å": 2.36, "mean_Å": 2.72}, "Ti": {"count": 5, "shortest_Å": 2.7, "mean_Å": 2.91}}, "charge_e": 0.81, "volume_Å³": 11.5, "moment_μB": 0.8, "cell's_moment_μB": 2.0, "moment's_size_in_each_method_μB": {"r²SCAN": 0.8, "PBEsol": 0.0, "RPBE": 0.1}, "atoms_near": "Ru -2.21 -0.79 0.24; Ru 0.61 1.50 -1.95; Ru -0.33 -2.64 0.18; Ti -1.51 0.02 -2.23; Ru -1.20 1.23 2.11; Ti 1.12 0.26 2.48; Ti 0.74 2.61 0.38; Ru 2.62 0.81 0.22; Ti 2.03 -1.98 -0.05; Ru 0.73 -1.48 -2.37; Ru -1.10 -1.44 2.54; Ti 2.71 -0.05 -2.24"}, "at_the_top": {"neighbours": {"Ru": {"count": 5, "shortest_Å": 2.34, "mean_Å": 2.8}, "Ti": {"count": 6, "shortest_Å": 2.54, "mean_Å": 2.92}}, "charge_e": 0.6, "volume_Å³": 13.6, "moment_μB": 0.8, "cell's_moment_μB": 0.4, "moment's_size_in_each_method_μB": {"r²SCAN": 0.8, "PBEsol": 0.0, "RPBE": 0.0}, "atoms_near": "Ru -1.41 -1.86 0.07; Ru -1.11 0.06 2.20; Ti 1.91 1.66 0.00; Ru 1.36 0.34 -2.27; Ti -0.58 -1.26 -2.40; Ti 1.72 -0.75 2.18; Ti -2.88 0.02 -0.35; Ru 0.80 2.00 2.25; Ti -1.77 2.29 1.32; Ti -1.52 1.64 -2.39; Ru -0.28 -2.54 2.27; Ru 3.47 -0.31 -0.11; Ru 0.48 3.03 -1.86"}, "moving_most_across_the_top": "the guest", "at_the_end": {"neighbours": {"Ru": {"count": 6, "shortest_Å": 2.48, "mean_Å": 2.81}, "Ti": {"count": 6, "shortest_Å": 2.55, "mean_Å": 2.78}}, "charge_e": 0.45, "volume_Å³": 13.4, "moment_μB": 1.2, "cell's_moment_μB": 1.2, "moment's_size_in_each_method_μB": {"r²SCAN": 1.2, "PBEsol": 0.0, "RPBE": 0.6}}, "jump_Å": 2.31, "neighbours_left_behind": 7, "other_atoms_that_moved_over_1_Å": [], "band": [[0.0, -0.01], [0.1, 0.05], [0.1, 0.1], [0.3, 0.19], [0.5, 0.32], [1.0, 0.45], [1.4], [1.9, 0.39], [2.3, 0.06], [2.3, -0.05]], "band's_warnings": ["neb_electronic_states"], "moved_with_spin": true, "rise_in_the_cell's_pressure_from_start_to_top_GPa": 0.0, "estimated_change_at_a_relaxed_volume_eV": {"barrier": 0.0}}}, {"hop": 4, "cell": 3, "between_sites_of": "Ti", "no_barrier": "Beside this guest, a host atom (Ru) moved into the vacancy, so the guest doesn't make this hop.", "no_binding": "The vacancy didn't stay open beside this guest.", "substitution_energy_eV": {"r²SCAN": 0.53, "PBEsol": 0.5, "RPBE": 0.46}, "vacancy's_formation_energy_with_no_guest_eV": {"r²SCAN": 2.28, "PBEsol": 2.26, "RPBE": 2.06}, "in_r²SCAN": {"with_no_vacancy": {"distance_from_the_site_Å": 0.0, "neighbours": {"Ru": {"count": 7, "shortest_Å": 2.42, "mean_Å": 2.6}, "Ti": {"count": 6, "shortest_Å": 2.68, "mean_Å": 3.03}}, "charge_e": 0.94, "volume_Å³": 10.3, "moment_μB": 0.0}, "at_the_start": {"neighbours": {"Ru": {"count": 8, "shortest_Å": 2.4, "mean_Å": 2.62}, "Ti": {"count": 5, "shortest_Å": 2.81, "mean_Å": 3.06}}, "volume_Å³": 9.8, "moment_μB": 0.0, "atoms_near": "Ru 2.28 -0.72 0.20; Ru -0.90 2.10 -0.86; Ru -1.34 -1.18 1.67; Ru 1.40 1.87 0.84; Ru -0.73 -0.29 -2.50; Ru 0.26 -2.64 -0.49; Ru 1.67 1.24 -1.82; Ti -2.12 -1.66 -0.79; Ti 1.04 0.33 2.70; Ti -2.93 0.98 0.51; Ru -1.21 1.53 2.48; Ti 1.00 -2.28 1.99; Ti 1.86 -1.07 -2.48"}}}], "run_times": ["r²SCAN relaxations and elastic bands in our DFT code, for a hop into a vacancy, 4 runs (99 atoms): 27 to 46 s each on one H200.", "searches for lower electronic states, and single points in r²SCAN, PBEsol and RPBE, in our DFT code, 6 runs (99 to 100 atoms): 41 to 124 s each on one H200.", "a search for paths on the learned potential PET-MAD-S 1.6, 4 runs (99 atoms): 408 to 606 s each on 4 vCPUs (AMD EPYC).", "r²SCAN relaxations and elastic bands in our DFT code, for a hop into a vacancy, 4 runs (99 atoms): 50 to 100 s each on one H100.", "searches for lower electronic states, and single points in r²SCAN, PBEsol and RPBE, in our DFT code, 9 runs (99 to 100 atoms): 38 to 116 s each on one H100.", "r²SCAN relaxations in our DFT code, of a guest on the host's site, 4 runs (100 atoms): 356 to 778 s each on 8 vCPUs (AMD EPYC 9755, Intel Xeon 6975P-C).", "r²SCAN relaxation of an element's crystal in our DFT code, 3 runs (1 to 2 atoms): 10 to 12 s each on 8 vCPUs (AMD EPYC).", "PBEsol relaxation of an element's crystal in our DFT code, 3 runs (1 to 2 atoms): 8 to 9 s each on 8 vCPUs (AMD EPYC).", "RPBE relaxation of an element's crystal in our DFT code, 3 runs (1 to 2 atoms): 8 s each on 8 vCPUs (AMD EPYC)."]}